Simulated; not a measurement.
{"formula": "InSnF3", "space_group": "P2_1/m", "property": "Mössbauer parameters", "of": {"nucleus": "119Sn"}, "method": {"name": "r²SCAN+rVV10", "program": "dft", "known_error": "In our tests its isomer shifts missed 27 measured ones by 0.12 mm/s on average, and its splittings were typically a quarter off, and too large for tin(II)."}, "notes": ["The parameters are for atoms at rest. Velocities are for the γ ray of 23.87 keV. The splitting has the sign of eQVzz, for the excited level's tabulated quadrupole moment Q of −132 mb (Stone, IAEA, INDC(NDS)-0833, 2021).", "The isomer shift is against CaSnO₃ or SnO₂, from the density at the nucleus by a straight line that is fitted to the measured shifts of 27 sites. How well it ranks similar crystals hasn't been tested.", "Spin–orbit coupling is left out, which can move the gradients at and beside In and Sn. In our tests it moved some heavy elements' by next to nothing, and Bi's in Bi₂Se₃ by over half.", "The remaining notes are on the crystal's structure and ground state.", "The gap of a halide in r²SCAN+rVV10 is typically 25 to 35% too narrow, by our tests."], "caution": "The crystal's structure or ground state is in some doubt; see the notes after the results.", "values": {"sites": {"Sn": {"isomer_shift_mm_per_s": 3.13, "quadrupole_splitting_mm_per_s": 2.05, "Vzz_1e21_V_per_m2": -24.7, "asymmetry": 0.03, "Vzz_axis": "at 42° to its shortest bond (to F)"}}}, "structure": {"cell": {"a": 4.388, "b": 5.875, "c": 7.453, "beta": 107.75}, "sites": [["In", "2e", 0.1216, 0.25, -0.0637], ["Sn", "2e", 0.7126, 0.25, 0.42], ["F", "2e", 0.1767, 0.25, 0.3507], ["F", "4f", 0.4078, 0.5132, 0.7939]], "relaxed_in": "r²SCAN+rVV10", "starting_structure": "a calculated one from the Alexandria database"}, "ground_state": {"method": "r²SCAN+rVV10", "program": "dft", "energy_above_hull_meV_per_atom": 106, "magnetic_order": "none"}, "notes_on_the_results": {"notes": ["By Löwdin's projections, Sn's valence shell holds 1.65 s and 1.23 p electrons, of which the p orbital along the axis of Vzz holds 0.57 electrons, and the two across it 0.33 each on average. These counts move charge from anions to cations, so they compare only between sites with like neighbours, and to about 0.03 electron. In our tests such counts followed large changes of a gradient, but not always those of about 10%. In a few test crystals an s electron was worth about +3.6 mm/s of shift, and a p electron −0.4.", "The remaining notes are on the crystal's structure and ground state.", "The crystal's relaxation moved far from the starting structure."]}, "run_times": {"this_property": ["r²SCAN+rVV10 single point with electric field gradients (10 atoms, 216 k-points): 7 s on 16 vCPUs (AMD EPYC).", "r²SCAN+rVV10 single point (10 atoms, 216 k-points): 10 s on 16 vCPUs (AMD EPYC).", "Together these used 4.5 vCPU-minutes."]}}